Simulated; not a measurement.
{"formula": "Cs4BaF6", "space_group": "R-3c", "property": "Bader charges", "method": {"name": "r²SCAN, with Bader's analysis of the density", "program": "our DFT code", "known_error": "In our tests on over 100 crystals, our DFT code's and VASP's mean charges of an element differed by 0.01 e in the median, and by about 0.3 e at most, in perchlorates, where our DFT code's match a calculation with all the electrons."}, "notes": ["A Bader charge is not an oxidation state: in a salt it's usually smaller, and in an alloy it also counts how the atoms share the space.", "Our own script averages the atoms' charges, and gives any maximum of the density on a bond between two like atoms of a non-metal or metalloid to those atoms.", "The remaining notes are on the crystal's structure and ground state.", "The gap of a halide in r²SCAN is typically 25 to 35% too narrow, by our tests."], "values": {"mean_charges_e": {"Cs": 0.9, "Ba": 1.65, "F": -0.88}, "mean_basin_volumes_Å3": {"Cs": 36.5, "Ba": 22.9, "F": 18.5}}, "structure": {"cell": {"a": 11.637, "c": 14.596}, "sites": [["Cs", "6a", 0, 0, 0.25], ["Cs", "18e", 0.3561, 0, 0.25], ["Ba", "6b", 0, 0, 0], ["F", "36f", 0.0261, 0.1886, 0.3959]], "relaxed_in": "r²SCAN", "starting_structure": "a calculated one from the Alexandria database"}, "ground_state": {"method": "r²SCAN", "program": "our DFT code", "energy_above_hull_meV_per_atom": 54, "magnetic_order": "none"}, "run_times": {"this_property": ["Our DFT code, r²SCAN single point with Bader charges (22 atoms, 80 k-points): 38 s on 4 vCPUs (Intel Xeon)."]}}